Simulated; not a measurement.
{"formula": "Ni3S2", "space_group": "R32", "property": "the elastic constants, and the bulk, shear and Young's moduli, in HSE06", "method": {"name": "small strains in HSE06, starting from the crystal as relaxed in HSE06", "program": "dft", "run_in": "HSE06", "as_run": ["The DFT code strained the relaxed crystal in HSE06. Its stresses are corrected for a coarse k-mesh by runs of r²SCAN. r²SCAN has next to no gap there, so that correction is rough."], "in_general": "The crystal is relaxed in HSE06, with D3 dispersion if its ground state is in HSE06+D3 or has layers, chains or molecules, and strained slightly along each independent direction, in its magnetic order. Each cell's atoms are relaxed on a coarse k-mesh, and r²SCAN's change of stress on a fine one corrects for that, except in magnetic, correlated or nearly gapless insulators. The moduli are Hill's means at 0 K. The DFT code relaxes the crystal and each strained cell's atoms, and gives the stresses. Our own scripts combine them and fit the constants."}, "caution": "Some of these results are doubtful; see the notes after them.", "structure": {"cell": {"a": 5.674, "c": 7.035}, "sites": [["Ni", "9d", 0.7454, 0, 0], ["S", "6c", 0, 0, 0.2414]], "relaxed_in": "HSE06", "starting_structure": "a measured one from the Crystallography Open Database"}, "values": {"bulk_modulus_in_HSE06_in_GPa": 130, "shear_modulus_in_HSE06_in_GPa": 62, "Young's_modulus_in_HSE06_in_GPa": 161}, "notes_on_the_results": {"notes": ["The DFT code strained the relaxed crystal in HSE06. Its stresses are corrected for a coarse k-mesh by runs of r²SCAN. r²SCAN has next to no gap there, so that correction is rough.", "Elastic constants in GPa (atoms relaxed under strains of about 2%, x along a and y in the plane of a and b): C₁₁ = 221, C₁₂ = 115, C₁₃ = 70.0, C₃₃ = 220, C₄₄ = 64.8, C₁₄ = 9.1.", "A polycrystal, by Hill's mean: bulk modulus 130 GPa, shear modulus 62.3 GPa, Young's modulus 161 GPa, Poisson's ratio 0.29.", "With 256 k-points on the coarse mesh in place of 216, the bulk and shear moduli are 130 and 62.4 GPa, and single strains' stiffnesses move by up to 2%.", "Held at the hybrid's lattice and not its own, and with its atoms relaxed, r²SCAN gives a bulk modulus of 142 GPa and a shear modulus of 63.1 GPa."], "on_the_method": {"caveats": ["With 256 k-points on the coarse mesh in place of 216, the bulk and shear moduli are 130 and 62.4 GPa, and single strains' stiffnesses move by up to 2%."]}}, "run_times": {"this_calculation": ["r²SCAN relaxation in a fixed cell for the elastic constants, 5 runs (5 atoms, 17×17×17 k-mesh): from 1.8 min to 2.8 min (both of those: 5 steps) on 16 vCPUs (AMD EPYC), summing to 11 min.", "HSE06 relaxation in a fixed cell for the elastic constants, 4 runs (5 atoms, 6×6×6 k-mesh): from 68 s (4 steps) to 4.2 min (5 steps) on 16 vCPUs (AMD EPYC), summing to 9.2 min.", "r²SCAN single point for the elastic constants, 8 runs (5 atoms): from 6 s to 8 s (both of those: 6×6×6 k-mesh) on 4 vCPUs, summing to 52 s.", "r²SCAN single point for the elastic constants, 4 runs (5 atoms, 17×17×17 k-mesh): 23 to 38 s each on 16 vCPUs (AMD EPYC), summing to 1.9 min.", "HSE06 single point for the elastic constants, 4 runs (5 atoms, 256 k-points): 62 s to 1.7 min each on 16 vCPUs, summing to 5.3 min.", "Together these used 7.3 vCPU-hours."]}}